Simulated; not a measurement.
{"formula": "NiIr3Ga3", "space_group": "Cmmm", "property": "Mössbauer parameters", "of": {"nucleus": "193Ir"}, "method": {"name": "r²SCAN", "program": "dft", "known_error": "These runs use the DFT code's usual PAW data, as the ground state did."}, "notes": ["The hyperfine field rests on the calculated magnetic order, leaves out its orbital and dipolar parts, which can be as large, and isn't given as a value. It has hardly been tested at this nucleus, and may be several times off.", "Spin–orbit coupling is left out, which can move the gradients at and beside Ir. In our tests it moved some heavy elements' by next to nothing, and Bi's in Bi₂Se₃ by over half.", "The gradients are those of the magnetic state, whose order, uneven filling of the orbitals or slight distortion can give a site a gradient or an asymmetry that the structure's symmetry forbids.", "Where the asymmetry is near 1, the signs and Vzz's axis say little.", "The remaining notes are on the crystal's structure and ground state.", "r²SCAN can give a metal moments that are too large, or that the real one lacks, and can choose the wrong order."], "caution": "Some of these results are doubtful; see the notes after them.", "values": {"sites": {"Ir1": {"isomer_shift_mm_per_s": -1.13, "quadrupole_splitting_mm_per_s": -0.95, "Vzz_1e21_V_per_m2": -5.54, "asymmetry": 0.84, "Vzz_axis": "along c (towards a neighbouring Ir)", "contact_hyperfine_field_T": null}, "Ir2": {"isomer_shift_mm_per_s": -0.58, "quadrupole_splitting_mm_per_s": 0.59, "Vzz_1e21_V_per_m2": 3.81, "asymmetry": 0.18, "Vzz_axis": "at 36° to its shortest bond (to Ga)", "contact_hyperfine_field_T": null}}, "mean_isomer_shift_mm_per_s": -0.77}, "structure": {"cell": {"a": 8.345, "b": 8.415, "c": 5.776}, "sites": [["Ni", "4g", 0.2837, 0, 0], ["Ir", "4k", 0, 0, 0.2344], ["Ir", "8m", 0.25, 0.25, 0.2485], ["Ga", "4h", 0.2512, 0, 0.5], ["Ga", "4i", 0, 0.2887, 0], ["Ga", "4j", 0, 0.2465, 0.5]], "relaxed_in": "r²SCAN", "starting_structure": "a calculated one from the Alexandria database"}, "ground_state": {"method": "r²SCAN", "program": "dft", "energy_above_hull_meV_per_atom": 81, "magnetic_order": "ferromagnetic"}, "notes_on_the_results": {"notes": ["The parameters are for atoms at rest. Velocities are for the γ ray of 73 keV. The splitting has the sign of eQVzz, for the ground level's tabulated quadrupole moment Q of +751 mb (Stone, IAEA, INDC(NDS)-0833, 2021). A site's number counts its element's sites in the structure's order.", "At Ir1, a coarser mesh of k-points changes the quadrupole splitting by 0.14 mm/s.", "At Ir1 the calculation gives a contact hyperfine field of −4.5 T, counted as positive along the crystal's net spin moment.", "At Ir2, a coarser mesh of k-points changes the quadrupole splitting by 0.08 mm/s.", "At Ir2 the calculation gives a contact hyperfine field of −22.1 T, counted as positive along the crystal's net spin moment.", "By Löwdin's projections in the DFT code, Ir1's d orbitals hold 8.11 electrons, and dxy + dx²−y² − (dxz + dyz)/2 − dz² is −0.04, with z along the axis of Vzz; Ir2's d orbitals hold 8.12 electrons, and dxy + dx²−y² − (dxz + dyz)/2 − dz² is −0.07, with z along the axis of Vzz. These counts move charge from anions to cations, so they compare only between sites with like neighbours, and to about 0.03 electron. A positive imbalance makes Vzz more positive, but uneven p orbitals, which aren't counted, often outweigh it.", "The isomer shift is against Ir metal, from the density at the nucleus by a straight line that is fitted to the measured shifts of 7 sites. So few sites make the known error itself unsure, and five of them are complex ions, which we calculated in salts of our own choice."]}, "run_times": {"this_property": ["r²SCAN single point with electric field gradients (14 atoms, 896 k-points, spin-polarised): 2.3 min on 16 vCPUs (Intel Xeon).", "r²SCAN single point with electric field gradients on a coarser k-mesh as a check (14 atoms, 432 k-points, spin-polarised): 65 s on 16 vCPUs (Intel Xeon).", "r²SCAN single point (14 atoms, 480 k-points, spin-polarised): 44 s on 16 vCPUs (AMD EPYC).", "Together these used 66 vCPU-minutes."]}}